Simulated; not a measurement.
{"formula": "LaPd2Si2", "space_group": "I4/mmm", "property": "pair of antisites", "of": {"defect": "Pd and Si on each other's sites", "charge": 0}, "method": {"name": "r²SCAN supercell, relaxed in a fixed cell", "program": "dft", "known_error": "It wasn't checked against measurement; in our tests larger cells changed it by up to 0.52 eV, and may change it by more where the two atoms aren't neighbours or leave their sites."}, "notes": ["Two nearby atoms of unlike elements, from among La, Pd and Si, were exchanged in a supercell of 50 atoms that repeats every 9.6 Å, and all atoms were relaxed in the fixed cell."], "values": {"energy_to_exchange_two_nearby_atoms_eV": 1.19}, "structure": {"cell": {"a": 4.293, "c": 9.927}, "sites": [["La", "2a", 0, 0, 0], ["Pd", "4d", 0, 0.5, 0.25], ["Si", "4e", 0, 0, 0.3786]], "relaxed_in": "r²SCAN", "starting_structure": "a calculated one from the Materials Project"}, "ground_state": {"method": "r²SCAN", "program": "dft", "energy_above_hull_meV_per_atom": 0, "magnetic_order": "none"}, "notes_on_the_results": {"notes": ["The cheapest pair that stays exchanged is Pd–Si (2.50 Å), whose exchange takes 1.19 eV.", "The mean distance to the atoms that were nearest to each site goes from 2.50 to 2.48 Å with Si on Pd's site (3 Si and 1 Pd) and from 2.48 to 2.67 Å with Pd on Si's site (2 Si and 3 Pd, which end at 2.43 to 2.85 Å).", "A learned potential (PET-OMat) gave DFT its first guesses, and found no other low minimum by pushing the atoms around this pair, leaving aside any in which it goes back. Also relaxed: La–Pd (5.40 Å) from its first guess, 3.39 eV higher; La–Pd (5.40 Å) from a pushed guess, 3.46 eV higher; La–Si (3.76 Å), 4.16 eV higher. Part of that comparison is only on the relaxation's coarser k-points. La–Pd (3.28 Å) and La–Si (3.27 Å) don't count, since on relaxing one of the two atoms goes back to its own site."]}, "run_times": {"this_property": ["The learned potential PET-OMat, relaxations of a supercell with an antisite pair, 2 runs (50 atoms): 32 s (3 defect positions) and 46 s (2 defect positions) on 16 vCPUs.", "r²SCAN relaxation in a fixed cell, 8 runs (50 atoms, 18 k-points): from 43 s (4 steps) to 2.5 min (16 steps) on 16 vCPUs (AMD EPYC), summing to 9.4 min.", "r²SCAN single point, 15 runs (50 atoms): from 60 s (18 k-points, spin-polarised) to 4.3 min (180 k-points) on 16 vCPUs (AMD EPYC), summing to 26 min.", "r²SCAN single point, 2 runs (5 atoms): 12 s (180 k-points) and 50 s (1,800 k-points) on 4 vCPUs (AMD EPYC).", "Together these used 9.8 vCPU-hours.", "Its runs, timed or not, include those on the perfect crystal."]}}